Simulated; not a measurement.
{"formula": "HfNiIrPt", "space_group": "Pmmm", "property": "Mössbauer parameters", "of": {"nucleus": "193Ir"}, "method": {"name": "r²SCAN", "program": "dft", "known_error": "These runs use the DFT code's usual PAW data, as the ground state did."}, "notes": ["The hyperfine field rests on the calculated magnetic order, leaves out its orbital and dipolar parts, which can be as large, and isn't given as a value. It has hardly been tested at this nucleus, and may be several times off.", "Spin–orbit coupling is left out, which can move the gradients at and beside Hf, Ir and Pt. In our tests it moved some heavy elements' by next to nothing, and Bi's in Bi₂Se₃ by over half.", "The gradients are those of the magnetic state, whose order, uneven filling of the orbitals or slight distortion can give a site a gradient or an asymmetry that the structure's symmetry forbids.", "Where the asymmetry is near 1, the signs and Vzz's axis say little.", "The remaining notes are on the crystal's structure and ground state.", "r²SCAN can give a metal moments that are too large, or that the real one lacks, and can choose the wrong order."], "structure": {"cell": {"a": 3.811, "b": 3.881, "c": 4.004}, "sites": [["Hf", "1a", 0, 0, 0], ["Ni", "1g", 0, 0.5, 0.5], ["Ir", "1f", 0.5, 0.5, 0], ["Pt", "1d", 0.5, 0, 0.5]], "relaxed_in": "r²SCAN", "starting_structure": "a calculated one from the Alexandria database"}, "values": {"sites": {"Ir": {"isomer_shift_mm_per_s": 0.49, "quadrupole_splitting_mm_per_s": 2.01, "Vzz_1e21_V_per_m2": 11.5, "asymmetry": 0.91, "Vzz_axis": "along a", "contact_hyperfine_field_T": null}}}, "ground_state": {"method": "r²SCAN", "program": "dft", "energy_above_hull_meV_per_atom": 5, "magnetic_order": "ferromagnetic"}, "notes_on_the_results": {"notes": ["The parameters are for atoms at rest. Velocities are for the γ ray of 73 keV. The splitting has the sign of eQVzz, for the ground level's tabulated quadrupole moment Q of +751 mb (Stone, IAEA, INDC(NDS)-0833, 2021).", "At Ir the calculation gives a contact hyperfine field of −17.6 T, counted as positive along the crystal's net spin moment.", "By Löwdin's projections in the DFT code, Ir's d orbitals hold 8.08 electrons, and dxy + dx²−y² − (dxz + dyz)/2 − dz² is −0.07, with z along the axis of Vzz. These counts move charge from anions to cations, so they compare only between sites with like neighbours, and to about 0.03 electron. A positive imbalance makes Vzz more positive, but uneven p orbitals, which aren't counted, often outweigh it.", "The isomer shift is against Ir metal, from the density at the nucleus by a straight line that is fitted to the measured shifts of 7 sites. So few sites make the known error itself unsure, and five of them are complex ions, which we calculated in salts of our own choice."]}, "run_times": {"this_property": ["r²SCAN single point with electric field gradients (4 atoms, 16,758 k-points, spin-polarised): 91 s on 16 vCPUs (Intel Xeon).", "r²SCAN single point with electric field gradients on a coarser k-mesh as a check (4 atoms, 6,300 k-points, spin-polarised): 66 s on 16 vCPUs (Intel Xeon).", "r²SCAN single point (4 atoms, 3,456 k-points, spin-polarised): 41 s on 16 vCPUs (AMD EPYC).", "Together these used 53 vCPU-minutes."]}}